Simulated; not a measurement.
{"material": "amorphous Si₆₅H₃₅ at 1.802 g/cm³", "family": "covalent amorphous films", "design": {"base": "Si", "second": "H", "second_percent": 35, "third": null, "third_percent": 0, "fourth": null, "fourth_percent": 0, "packing": 84}, "nominal_atomic_percent": {"H": 35.0, "Si": 65.0}, "method": "Learned potentials (NEPs) cooled 6 melts of about 132 atoms (starting temperature 2000 to 2400 K) at 5.2 to 330 K/ps, at the design's density. Of several coolings of each, the amorphous one of lowest energy was annealed by the learned potential PET-MAD. The amorphous ones were 6 from NEP89. r²SCAN+rVV10 then relaxed each glass's atoms at 0 K. Springs hindered gas molecules from forming while it was hot, and where there is Si they also hinder any O from bonding to C or H. The density is an input. So fast a quench leaves far more dangling bonds than a real film has, and the composition may really crystallise or unmix. VASP then calculated the cells in r²SCAN+rVV10 at one k-point, without spin. A cell counts as relaxed if no force is over 0.15 eV/Å. A learned potential proposes how the ions follow a strain or a field, and directions in which it slides are pinned. That can leave one cell's modulus a fifth too high. The moduli are Voigt's averages, an upper bound. Neighbours are counted within 0.4 Å of the sum of their covalent radii but not across four-membered rings, and their means are over the atoms other than hydrogen. The mean bond length averages each kind of bond's median, and leaves out bonds to hydrogen. The formation energy is from the elements' crystals and molecules, whose runs had their own cutoff and k-meshes, with no correction. The electrons' responses are plain r²SCAN's. The spectrum is of independent electrons on a finer mesh, with the empty bands raised by HSE06's shift. The index is at 633 nm, from ε∞ in a finite field, with that spectrum's dispersion. A defect's absorption can pull a cell's index below √ε∞.", "check_against_measurements": {"summary": "Against measurements on deposited films, at their measured densities, this method's mean error, and its root-mean-square error in a change, were: Young's modulus 15% high and 31% (9 cases, and 4 with no value); index 31% high and 76% (10 cases, and 7 with no value); dielectric constant κ 4% low and 23% (13 cases, and 1 with no value). Over amorphous materials of all sorts, they were 1% high and 2% for 50 bond lengths, and 1% high and 13% for 53 coordination numbers. The index did no better than predicting no change. No formation energy or thermal conductivity was compared.", "properties": {"Young's modulus": {"bar": "missed, with an error in a change of 31%, against a bar of 22% and 143% for predicting no change", "least_change_taken_as_resolved": "37%"}, "dielectric constant κ": {"bar": "missed, with an error in a change of 23%, against a bar of 15% and 40% for predicting no change", "least_change_taken_as_resolved": "27%"}, "mean bond length": {"bar": "missed, with an error in a change of 2.7% among films, against a bar of 2% and 22% for predicting no change", "least_change_taken_as_resolved": "4%"}, "mean coordination number": {"bar": "missed, with an error in a change of 13% (15% among films), against a bar of 10% and 69% for predicting no change", "least_change_taken_as_resolved": "17%"}}, "failed": {"refractive index": "an error in a change of 76%, against a bar of 3.5% and 18% for predicting no change"}}, "density_g_per_cm3": {"mean": 1.802, "standard_error": 0.0, "cells": 5}, "youngs_modulus_gpa": {"mean": 55.728, "standard_error": 1.661, "cells": 5}, "refractive_index": {"mean": 3.195, "standard_error": 0.066, "cells": 2}, "static_dielectric_constant": {"mean": 9.798, "standard_error": 1.071, "cells": 2}, "mean_coordination": {"mean": 3.984, "standard_error": 0.006, "cells": 5}, "mean_bond_length_angstrom": {"mean": 2.358, "standard_error": 0.003, "cells": 5}, "formation_energy_ev_per_atom": {"mean": 0.193, "standard_error": 0.008, "cells": 5}, "pressure_gpa": {"mean": -0.529, "standard_error": 0.311, "cells": 5}, "reuss_lower_bound_on_youngs_modulus_gpa": 51.45, "neighbours": {"H": {"Si": {"number": 1.013, "median_distance_angstrom": 1.494}}, "Si": {"H": {"number": 0.544, "median_distance_angstrom": 1.494}, "Si": {"number": 3.439, "median_distance_angstrom": 2.358}}}, "notes_on_the_results": {"remarks": ["At this density 1 of the 6 melts ended with a large hole, or with no network that runs through the cell in all three directions, and is left out.", "Cell 1 gave no response to a field. Its gap in r²SCAN is under 0.25 eV, which is too narrow for a finite field.", "Cell 2 gave no response to a field. Its gap in r²SCAN is under 0.25 eV, which is too narrow for a finite field.", "HSE06's highest filled and lowest empty levels at Γ, which may be a defect's, lie 0.23, 0.29, 1.51, 0.67 eV apart in the cells. It puts the six levels on each side of the gap 0.39 eV further apart, on average, than r²SCAN does.", "The cells' own indices are 3.130, 3.262.", "These cells' mean spectrum absorbs at the index's wavelength (α is about 40,000 cm⁻¹), so that figure is the real part."]}, "run_times": ["melt and quenches on learned NEPs in LAMMPS, and an anneal on PET-MAD-S 1.6, 6 runs (131 to 132 atoms): 7,900 to 14,674 s each on 4 vCPUs (AMD EPYC).", "r²SCAN+rVV10 relaxation in VASP, 5 runs (131 to 132 atoms): 309 to 1,299 s each on 16 vCPUs (AMD EPYC).", "r²SCAN response to a field in VASP, with no result, 2 runs: 56 to 84 s each on 16 vCPUs (AMD EPYC).", "r²SCAN+rVV10 elastic constants in VASP, 5 runs (131 to 132 atoms): 630 to 1,256 s each on 16 vCPUs (AMD EPYC, Intel Xeon).", "HSE06 levels in VASP, 4 runs (131 to 132 atoms): 69 to 511 s each on 16 vCPUs (AMD EPYC).", "r²SCAN optical spectrum in VASP, 4 runs (131 to 132 atoms): 286 to 590 s each on 16 vCPUs (AMD EPYC).", "r²SCAN response to a field in VASP, 2 runs (131 to 132 atoms): 1,019 to 1,522 s each on 16 vCPUs (AMD EPYC).", "r²SCAN+rVV10 force constants in VASP, 2 runs (131 to 132 atoms): 576 to 624 s each on 16 vCPUs (AMD EPYC).", "r²SCAN response to a field in VASP (again, by damped steps, as the Born charges had missed their sum rule) (132 atoms): 4,762 s on 16 vCPUs (AMD EPYC)."]}